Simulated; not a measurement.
{"formula": "Y2Ru3Ge", "space_group": "R-3m", "property": "magnetic ordering temperature, exchange couplings and magnons", "method": {"name": "r²SCAN linear response, with a classical Monte Carlo", "program": "The DFT code and UppASD 6.0.2"}, "notes": ["The spins are turned slightly, with all the electrons free to relax, and the energy is mapped on E = −Σ J e·e over pairs of unit vectors, so a positive J favours parallel spins.", "The model leaves out anisotropy, which can hold a collinear order against a small gain.", "The Curie–Weiss temperature is much rougher than an ordering temperature, and can have the wrong sign where couplings compete.", "A coupling's neighbours are the number of such pairs that an atom of its first site has, on average.", "The remaining notes are on the crystal's structure and ground state.", "r²SCAN can give a metal moments that are too large, or that the real one lacks, and can choose the wrong order."], "caution": "Some of these results are doubtful; see the notes after them.", "structure": {"cell": {"a": 5.437, "c": 12.531}, "sites": [["Y", "6c", 0, 0, 0.3752], ["Ru", "9d", 0.5, 0, 0.5], ["Ge", "3a", 0, 0, 0]], "relaxed_in": "r²SCAN", "starting_structure": "a calculated one from the Alexandria database"}, "values": {"curie_temperature_K": null, "mean_field_temperature_K": null, "curie_weiss_temperature_K": 704, "model_keeps_the_order": false, "magnon_bandwidth_meV": null, "mean_spins_with_what_they_induce_μB": {"Ru": 0.68}, "chief_couplings": [{"pair": "Ru–Ru", "distance_Å": 2.72, "neighbours": 4, "J_meV": 36.3}, {"pair": "Ru–Ru", "distance_Å": 4.46, "neighbours": 4, "J_meV": -1.4}, {"pair": "Ru–Ru", "distance_Å": 4.71, "neighbours": 4, "J_meV": -4.8}, {"pair": "Ru–Ru", "distance_Å": 5.23, "neighbours": 2, "J_meV": 5.2}, {"pair": "Ru–Ru", "distance_Å": 5.23, "neighbours": 4, "J_meV": 0.7}, {"pair": "Ru–Ru", "distance_Å": 5.44, "neighbours": 4, "J_meV": 11.1}, {"pair": "Ru–Ru", "distance_Å": 5.44, "neighbours": 2, "J_meV": 1.0}, {"pair": "Ru–Ru", "distance_Å": 8.16, "neighbours": 4, "J_meV": 3.8}]}, "ground_state": {"method": "r²SCAN", "program": "dft", "energy_above_hull_meV_per_atom": 85, "magnetic_order": "ferromagnetic", "kind_of_order_is_decided_in_this_method": false}, "notes_on_the_results": {"notes": ["In this calculation it is a metal. The moment on Y (0.17 μB) counts as induced, and not as a spin. Induced moments are by Hirshfeld's partitioning.", "All of one atom's couplings add up to: Ru +182 meV. The model fades them out between 12 and 24 Å, and each sum is of the faded ones, though the chief couplings are given whole.", "Cooled in UppASD, the model ends in another collinear order, 0.16 meV per spin below this order. That gain is 0.2% of the cooled state's energy. In that state the Ru–Ru pairs at 4.46 Å that are parallel in this order have a mean cosine of −1.00, and the Ru–Ru pairs at 5.23 Å that are parallel in this order have a mean cosine of −1.00.", "In a classical Monte Carlo (UppASD) the cooled state orders at 443 K, against 706 K in mean field. Since that state isn't the collinear order that was calculated, neither of its temperatures is given as a value. Couplings from small turns may not hold so far from the calculated order, so they suggest only that turning some spins would lower it. In one direction its order has next to no stiffness, since its layers or chains are hardly coupled or since couplings cancel, and a lone layer or chain of such spins never quite orders. So the Monte Carlo's figure is only an estimate: the temperature at which the order spreads across the finite sample that was simulated, or across one of its layers. Whether and where the real crystal orders would depend on its anisotropy and on quantum fluctuations, which are left out.", "The response is on a k-mesh of 1,024 points, with a smearing of 0.1 eV.", "A metal's distant couplings converge slowly. In our test on 142 metals of up to 16 atoms, by the force theorem, a k-mesh 1.5 times as fine, with the couplings faded out by 36 Å, changed the mean-field temperature by a median 1%. It changed those stiffnesses and magnon speeds that we would give as values by a median 3%, and one in ten by over 14%, and it reversed the order's stability against small turns in 9 of the metals.", "The remaining notes are on the crystal's structure and ground state.", "The magnetic order is undecided, since the lowest states are too close to rank with confidence.", "The ground state leaves out spin–orbit coupling, which is strong on Ru, and can change or remove the moments, and with them the order and any gap."]}, "run_times": {"this_property": ["r²SCAN single point (6 atoms, 5×5×5 k-mesh, spin-polarised, light settings): 8 s on 4 vCPUs (Intel Xeon).", "r²SCAN single point with exchange couplings (6 atoms, 1,024 k-points, spin-polarised): 6.4 min on 8 vCPUs (Intel Xeon).", "UppASD, classical Heisenberg Monte Carlo temperature scan with the model's ground state (3 spins and 2,421 couplings per cell, supercells of some thousands of spins): 14 min on 4 vCPUs (AMD EPYC).", "Together these used 1.8 vCPU-hours."]}}